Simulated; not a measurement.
{"formula": "Eu3(BO3)2", "space_group": "C2/c", "property": "relaxed structure and formation energy", "method": {"name": "r²SCAN", "program": "dft", "known_error": "On oxides and halides in our tests, it missed measured formation enthalpies by 0.07 eV per atom and volumes by 1% on average. Its competing phases and elements may have used one too. Put on one zero, their energies agreed within 0.13 meV per atom in nine of ten, but about one magnetic run in fifty ended in another state."}, "notes": ["The hull is built from a list of measured and predicted phases of these elements, in the same method. Most of those were relaxed by a learned potential and then loosely by DFT, which in a few left the potential's cell as it was.", "A label such as Eu1 counts that element's sites, in the structure's order.", "r²SCAN can make the volume of a compound of divalent Eu 5% too small.", "r²SCAN can choose the wrong magnetic order, or give one to a crystal that really has none."], "caution": "Some of these results are doubtful; see the notes after them.", "structure": {"cell": {"a": 9.663, "b": 9.057, "c": 6.851, "beta": 99.03}, "sites": [["Eu", "4e", 0, 0.1155, 0.25], ["Eu", "8f", 0.187, 0.4381, 0.0669], ["B", "8f", 0.1375, 0.2432, 0.6261], ["O", "8f", 0.0461, 0.3267, 0.4952], ["O", "8f", 0.1374, 0.0905, 0.6127], ["O", "8f", 0.2353, 0.3124, 0.7663]], "relaxed_in": "r²SCAN", "before_relaxation": {"source": "a measured one from the Crystallography Open Database", "space_group": "R-3c", "cell": {"a": 9.069, "c": 12.542}, "sites": [["Eu", "18e", 0.3075, 0, 0.25], ["B", "12c", 0, 0, 0.11], ["O", "36f", 0.033, 0.164, 0.104]]}}, "values": {"formation_energy_eV_per_atom": -3.045, "energy_above_hull_meV_per_atom": 2, "cohesive_energy_eV_per_atom": 6.32, "band_gap_eV": 0.58, "gap_is_direct": true, "least_direct_gap_eV": 0.58, "density_g_per_cm3": 6.43, "volume_Å3_per_atom": 13.46, "magnetic_order": "ferromagnetic", "kind_of_order_is_decided_in_this_method": true, "net_moment_μB_per_formula_unit": 21.0, "dimensions_of_bonding": 3, "is_polar": false, "nearest_neighbours_Å": {"B–O": 1.38, "Eu–O": 2.44}, "neighbours": {"Eu1": "8 O at 2.54 to 2.66 Å", "Eu2": "7 O at 2.44 to 2.64 Å", "B": "3 O (1 at 1.38 and 2 at 1.39 Å)", "O1": "1 B at 1.38 Å and 3 Eu (1 at 2.44, 1 at 2.53 and 1 at 2.54 Å)", "O2": "1 B at 1.39 Å and 4 Eu (1 at 2.55, 1 at 2.57 and 2 at 2.64 Å)", "O3": "1 B at 1.39 Å and 4 Eu at 2.46 to 2.66 Å"}, "shortest_distances_of_other_pairs_Å": {"Eu–B": 2.94, "Eu–Eu": 3.48}, "lowest_mixture_of_other_formulas": [{"formula": "Eu5O(BO3)3", "space_group": "Cm", "share_of_atoms": 0.968, "formation_energy_eV_per_atom": -3.099, "structure_is_by_analogy": true}, {"formula": "EuB6", "space_group": "Pm-3m", "share_of_atoms": 0.019, "formation_energy_eV_per_atom": -0.55, "structure_is_from": "the Materials Project"}, {"formula": "EuB4O7", "space_group": "Pmn2_1", "share_of_atoms": 0.013, "formation_energy_eV_per_atom": -2.792, "structure_is_from": "the Materials Project"}], "energy_above_that_mixture_meV_per_atom": 2}, "measured": ["The calculation began from the structure of COD 1510680 (Machida et al., Bulletin of the Chemical Society of Japan, 1981, doi:10.1246/bcsj.54.1052).", "Measured on Eu3(BO3)2 (rhombohedral, R-3c): density 6.31 g/cm³ (single crystal).", "Measured on Eu3B2O6 (R-3c): volume 13.54 Å³/atom (diffraction)."], "notes_on_the_results": {"notes": ["One compound that might be among its lowest competing phases, Eu₁₂O₃(BO₃)₈ (structure by analogy, space group P-62m, with 47 atoms in its primitive cell), went uncalculated, so the energy above the hull may be too low.", "DFT reaches this structure both by itself and after a learned potential has taken the relaxation's first steps. No distortion of lower symmetry was looked for, except any that an order of spins or orbitals brings, so the crystal may be unstable against one.", "The crystal's relaxation began in space group R-3c with 22 atoms in the primitive cell, and didn't keep that symmetry.", "The formation energy is relative to distorted bcc Eu (antiferromagnetic in r²SCAN), α-rhombohedral B and O₂ molecules.", "Another structure of this formula, a measured one (COD 1510680) in space group R-3c, lies 2 meV per atom above the crystal, which counts as a tie, and its volume is about 2% smaller.", "Going by its formulas, the lowest mixture of competing phases holds more trivalent Eu than the crystal does. r²SCAN binds that ion too weakly, and so puts the crystal too low against that mixture.", "The band gap is direct, at Γ. Both edges of the gap belong to the majority spin. r²SCAN puts europium's filled 4f states too high, so the real gap may be much wider than r²SCAN's."]}, "run_times": {"relaxation_and_ground_state": ["The learned potential PET-OMat, first guess at the structure, which DFT may not use (22 atoms): 10 s on 4 vCPUs (AMD EPYC).", "r²SCAN single point, 4 runs (22 atoms, spin-polarised): from 19 s to 29 s (both of those: 80 k-points, light settings) on 4 vCPUs (AMD EPYC), summing to 94 s.", "r²SCAN single point, 19 runs (spin-polarised): from 7 s (22 atoms, 100 k-points, light settings) to 90 s (88 atoms, 32 k-points, light settings) on 16 vCPUs (AMD EPYC), summing to 8.4 min.", "r²SCAN relaxation, 3 runs (spin-polarised): from 17 s (22 atoms, 80 k-points, 6 steps) to 2.0 min (44 atoms, 64 k-points, 9 steps) on 16 vCPUs (AMD EPYC), summing to 2.6 min.", "r²SCAN single point with band energies, 2 runs (22 atoms, 147 k-points, spin-polarised): 24 s (bands at 5 k-points) and 49 s (bands at 150 k-points) on 16 vCPUs (AMD EPYC).", "Together these used 3.4 vCPU-hours."]}}